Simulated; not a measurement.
{"formula": "InAlN2", "space_group": "Pmc2_1", "property": "Raman spectrum", "method": {"name": "harmonic modes at Γ, from force constants, Born charges and Raman tensors by perturbation theory in r²SCAN, with Placzek's formula for a powder's areas at 532 nm and 300 K, off resonance", "program": "The DFT code, with our own scripts for the modes, their symmetries and their areas", "known_error": "In our tests on 40 insulators, half of 110 measured Raman lines were met within 1.4%, and nine in ten within 7%; the line of largest area was the one that is measured strongest in 8 of 10 crystals (whose spectra we took from memory), and no efficiency was set against a measured one."}, "notes": ["Strongest means of largest area. Widths aren't calculated, and a narrow line may stand taller.", "The remaining notes are on the crystal's structure and ground state.", "The gap in r²SCAN is typically 20 to 30% too narrow, by our tests."], "caution": "Some of these results are doubtful; see the notes after them.", "values": {"lines_allowed_by_symmetry": 21, "strongest_line_cm-1": 634, "strongest_line_percent_of_area": 35, "strongest_line_efficiency_1e-9_per_cm_per_sr": 250, "total_efficiency_1e-9_per_cm_per_sr": 700, "lines": [{"frequency_cm-1": 99, "symmetry": "A2", "area_percent_of_strongest": 17, "kinetic_energy_and_motion": "In 93%"}, {"frequency_cm-1": 122, "symmetry": "A1", "area_percent_of_strongest": 2, "kinetic_energy_and_motion": "In 82%"}, {"frequency_cm-1": 155, "symmetry": "B2", "area_percent_of_strongest": 3, "kinetic_energy_and_motion": "In 90%"}, {"frequency_cm-1": 215, "symmetry": "A2", "area_percent_of_strongest": 10, "kinetic_energy_and_motion": "Al 68%, N 32%"}, {"frequency_cm-1": 218, "symmetry": "B1", "area_percent_of_strongest": 4, "kinetic_energy_and_motion": "Al 50%, In 27%, N 22%"}, {"frequency_cm-1": 261, "symmetry": "A1", "area_percent_of_strongest": 3, "kinetic_energy_and_motion": "Al 47%, In 29%, N 24%"}, {"frequency_cm-1": 327, "symmetry": "B2", "area_percent_of_strongest": "<1", "kinetic_energy_and_motion": "Al 45%, In 29%, N 26%"}, {"frequency_cm-1": 393, "symmetry": "A1", "area_percent_of_strongest": 9, "kinetic_energy_and_motion": "Al 56%, N 26%, In 17%"}, {"frequency_cm-1": 431, "symmetry": "B2", "area_percent_of_strongest": 3, "kinetic_energy_and_motion": "Al 56%, N 32%"}, {"frequency_cm-1": 519, "symmetry": "A1", "area_percent_of_strongest": 52, "kinetic_energy_and_motion": "N 84%"}, {"frequency_cm-1": 523, "symmetry": "A2", "area_percent_of_strongest": 29, "kinetic_energy_and_motion": "N 94%"}, {"frequency_cm-1": 541, "symmetry": "B1", "area_percent_of_strongest": 10, "kinetic_energy_and_motion": "N 88%"}, {"frequency_cm-1": 550, "symmetry": "B2", "area_percent_of_strongest": 12, "kinetic_energy_and_motion": "N 78%, Al 22%"}, {"frequency_cm-1": 576, "symmetry": "A1", "area_percent_of_strongest": 9, "kinetic_energy_and_motion": "N 65%, Al 34%; stretches Al–N"}, {"frequency_cm-1": 582, "symmetry": "B2", "area_percent_of_strongest": 2, "kinetic_energy_and_motion": "N 74%, Al 25%; stretches Al–N"}, {"frequency_cm-1": 592, "symmetry": "A2", "area_percent_of_strongest": 6, "kinetic_energy_and_motion": "N 68%, Al 32%; stretches Al–N"}, {"frequency_cm-1": 603, "symmetry": "B1", "area_percent_of_strongest": 1, "kinetic_energy_and_motion": "N 73%, Al 26%; stretches Al–N"}, {"frequency_cm-1": 634, "symmetry": "A1", "area_percent_of_strongest": 100, "kinetic_energy_and_motion": "N 94%"}, {"frequency_cm-1": 663, "symmetry": "B2", "area_percent_of_strongest": 10, "kinetic_energy_and_motion": "N 80%, Al 20%; stretches Al–N"}, {"frequency_cm-1": 716, "symmetry": "A1", "area_percent_of_strongest": "<1", "kinetic_energy_and_motion": "N 81%, Al 19%; stretches Al–N"}, {"frequency_cm-1": 724, "symmetry": "B2", "area_percent_of_strongest": "<1", "kinetic_energy_and_motion": "N 88%; stretches Al–N"}], "optical_modes_by_where_symmetry_allows_them": {"Raman": "4A2", "Raman and infrared": "7A1 + 3B1 + 7B2"}, "mean_electronic_permittivity": 5.5}, "structure": {"cell": {"a": 3.294, "b": 5.771, "c": 5.372}, "sites": [["In", "2a", 0, 0.176, 0], ["Al", "2b", 0.5, 0.3394, 0.4984], ["N", "2a", 0, 0.1893, 0.5937], ["N", "2b", 0.5, 0.3659, 0.1484]], "relaxed_in": "r²SCAN", "starting_structure": "an ordered model of a disordered alloy, made by putting other elements into a structure from the Materials Project or the Crystallography Open Database and relaxing it with the learned potential PET-OMat"}, "ground_state": {"method": "r²SCAN", "program": "dft", "energy_above_hull_meV_per_atom": 39, "magnetic_order": "none"}, "notes_on_the_results": {"notes": ["With a least direct gap of only 1.78 eV in r²SCAN, the Raman strengths are rough, and in our test a gap of 1.2 eV gave ZnO the wrong strongest line. They grow fast as a gap narrows, so any error in the gap shows in them, and a laser of 2.33 eV that is near the real gap, or above it, gives other strengths, by resonance.", "Polar modes are given at their transverse frequencies, with only the Raman area that is scattered within about 15 cm⁻¹ of those. Their longitudinal and oblique waves scatter at other frequencies, up to 804 cm⁻¹, and are left out of the lines, the total and the shares.", "A separate calculation of its harmonic spectrum, by frozen waves, found no imaginary mode at its own wavevectors.", "The remaining notes are on the crystal's structure and ground state.", "Another structure of this formula, one from the Materials Project in space group Pna2_1, lies 26 meV per atom below the crystal."]}, "run_times": {"this_property": ["r²SCAN DFPT Γ-point phonons, permittivity and Born charges with their ground state (8 atoms, 144 k-points, further k-points of its own for the field's response): 22 s on 16 vCPUs (AMD EPYC).", "r²SCAN DFPT Raman tensors and χ⁽²⁾ with their ground state (8 atoms, 140 k-points, 728-point k-mesh for the density and further k-points of its own for the field's response): 1.7 min on 16 vCPUs (AMD EPYC).", "Together these used 33 vCPU-minutes."]}}